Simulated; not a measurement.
{"formula": "CaEu2AsCl3", "space_group": "P4/mmm", "property": "orbital make-up of the electronic states", "method": {"name": "r²SCAN+rVV10, with Löwdin's projections of the states", "program": "our DFT code", "known_error": "In our tests on 61 crystals, our DFT code and VASP agreed within 0.05 eV on a centre and 1 point on a share nine times in ten, but another choice of orbitals often changes a share by 10 to 60% of itself, and typically moves a centre by 0.1 eV, or by 0.3 for an early metal's d and 0.7 for a metal's p."}, "notes": ["Our DFT code projects the states on free atoms' orbitals, made orthogonal by Löwdin's method, and our own script averages over energy, so counts and shares are approximate.", "A shell's centre is the mean energy of the middle 80% of its filled states, over all its element's atoms, and its marks are the means around their 10% and 90% points. Its count includes its share of the bonds, so a formally empty shell has one too.", "Energies are from the Fermi level, and states are counted down to −12 eV, or −17 for Eu 5d, As 4s, As 4p and Cl 3p. A shell may have gaps between its marks, so its centre is a mean and needn't be a level. Weight in a distant band can pull a mark far out, and the centre too.", "Densities of states are of both spins, and are converged to about 5%, except beside narrow peaks and in dips. Those at the Fermi level are averaged over about 0.1 eV, so beside a steep edge they take in its tail.", "The rest of the states lies in shells that aren't named, such as most elements' outer s, or in no orbital, as between the atoms. Most metals' empty p shells aren't projected on, so their neighbours' counts and shares take in part of that weight.", "The empty d shell of Ca is projected on for the shares, and not for the counts.", "The d shells of Ca and Eu are wide enough to take in part of the neighbours' states, so their weight in the filled states and at the Fermi level can be too high.", "These states are calculated without spin–orbit coupling, which would split Eu 4f.", "The remaining notes are on the crystal's structure and ground state.", "r²SCAN can make the volume of a compound of divalent Eu 5% too small."], "caution": "The crystal's structure or ground state is in some doubt; see the notes after the results.", "values": {"filled_shells": {"Eu 5d": {"electrons_per_atom": 1.2, "centre_eV": -4.5, "lower_mark_eV": null, "upper_mark_eV": -1.4}, "Eu 4f": {"electrons_per_atom": 6.9, "centre_eV": -0.34, "lower_mark_eV": -0.4, "upper_mark_eV": -0.3}, "As 4s": {"electrons_per_atom": 1.5, "centre_eV": -10.64, "lower_mark_eV": -10.9, "upper_mark_eV": -10.2}, "As 4p": {"electrons_per_atom": 4.2, "centre_eV": -2.57, "lower_mark_eV": -3.1, "upper_mark_eV": -1.8}, "Cl 3p": {"electrons_per_atom": 5.5, "centre_eV": -5.93, "lower_mark_eV": -6.5, "upper_mark_eV": -5.2}}, "states_at_the_fermi_level_per_eV_per_atom": 0.061, "mean_states_per_eV_per_atom_in_ranges_from_the_fermi_level": {"−1.5 to 0 eV": 1.34, "−0.3 to 0 eV": 1.78, "0 to 0.3 eV": 0.045, "0 to 1.5 eV": 0.21}, "shares_at_the_fermi_level_percent": {"Eu 4f": 76, "Eu 5d": 11, "As 4p": 6, "Ca 3d": 5, "Cl 3p": 1, "the rest": 1}, "states_at_the_fermi_level_per_eV_per_atom_of_its_element": {"Ca 3d": 0.02, "Eu 5d": 0.023, "Eu 4f": 0.16, "As 4s": 0.0, "As 4p": 0.025, "Cl 3p": 0.002}}, "structure": {"cell": {"a": 5.888, "c": 5.803}, "sites": [["Ca", "1a", 0, 0, 0], ["Eu", "2e", 0, 0.5, 0.5], ["As", "1b", 0, 0, 0.5], ["Cl", "1d", 0.5, 0.5, 0.5], ["Cl", "2f", 0, 0.5, 0]], "relaxed_in": "r²SCAN+rVV10", "starting_structure": "a calculated one from the Open Quantum Materials Database"}, "ground_state": {"method": "r²SCAN+rVV10", "program": "our DFT code", "energy_above_hull_meV_per_atom": 28, "magnetic_order": "ferromagnetic", "kind_of_order_is_decided_in_this_method": false}, "notes_on_the_results": {"notes": ["Part of Eu 5d lies far down, among the s bands, which pull its lower mark down to −8.8 eV, so that isn't given as a value.", "Within 1.5 eV of the Fermi level the density of states, per eV and atom and averaged over about 0.1 eV, is highest (8.97) at −0.35 eV. It stays above half of that from −0.42 to −0.23 eV. Unaveraged, it is under 0.002, as in a gap or a very light band, from about −1.22 to −0.47 eV.", "The remaining notes are on the crystal's structure and ground state.", "The magnetic order is undecided, since the lowest states are too close to rank with confidence.", "r²SCAN puts europium's filled 4f states too high, which often closes a gap, and then makes its magnetic order unreliable. In that functional the crystal's electrons nearly fill whole bands, so the real one may well be a semiconductor.", "r²SCAN+rVV10 can choose the wrong magnetic order in a metal."]}, "run_times": {"this_property": ["Our DFT code, r²SCAN+rVV10 single point with density of states, 2 runs (7 atoms, 6×6×6 k-mesh, 1,452-point k-mesh for the density of states, spin-polarised): 62 to 63 s each on 16 vCPUs (Intel Xeon).", "Of these, the runs added for the analysis of the shells (methods run: r²SCAN+rVV10) used 17 vCPU-minutes.", "Of these, the runs added for the analysis of the Fermi level (methods run: r²SCAN+rVV10) used 17 vCPU-minutes.", "A calculation may also rest on runs that weren't added for it."]}}